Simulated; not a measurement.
{"formula": "CaGeO3", "space_group": "C2/c", "property": "elastic stiffness", "method": {"name": "r²SCAN, from the stresses under strains of about 1% with the atoms relaxed, at 0 K", "program": "dft", "known_error": "In our tests of r²SCAN on semiconductors and insulators without moments, the bulk modulus was typically 6% from the measured one (167 crystals), and the shear modulus 4%, mostly too high (57)."}, "notes": ["The constants are the independent ones, in Voigt's notation, with x along a and y in the plane of a and b.", "The first three moduli are a polycrystal's, as Hill's means of Reuss's and Voigt's bounds, and they give the sound speeds and the Debye temperature. The hydrostatic bulk modulus is a single crystal's, in the limit of zero pressure. The minimum conductivity is Cahill's estimate of what vibrations alone would carry in the same solid fully disordered, at high temperature, and isn't the crystal's.", "An elastically stable crystal can still have unstable vibrations.", "The remaining notes are on the crystal's structure and ground state.", "The gap in r²SCAN is typically 20 to 30% too narrow, by our tests."], "structure": {"cell": {"a": 10.373, "b": 9.636, "c": 5.481, "beta": 102.03}, "sites": [["Ca", "4e", 0, 0.0959, 0.25], ["Ca", "4e", 0, 0.6958, 0.25], ["Ge", "8f", 0.2107, 0.4065, 0.2691], ["O", "8f", 0.1194, 0.0997, 0.6559], ["O", "8f", 0.1278, 0.2629, 0.139], ["O", "8f", 0.1493, 0.457, 0.5432]], "relaxed_in": "r²SCAN", "starting_structure": "a calculated one from the Alexandria database"}, "values": {"bulk_modulus_GPa": 94.7, "shear_modulus_GPa": 41.1, "young_modulus_GPa": 108, "poisson_ratio": 0.31, "elastically_stable": true, "elastic_constants_GPa": {"C11": 167, "C12": 77.3, "C13": 63.7, "C22": 108, "C23": 62.0, "C33": 198, "C44": 52.6, "C55": 35.1, "C66": 56.7, "C15": 13.5, "C25": -10.4, "C35": 24.5, "C46": -1.5}, "density_g_per_cm3": 3.98, "hydrostatic_bulk_modulus_GPa": 91.7, "bulk_modulus_bounds_GPa": [91.7, 97.6], "shear_modulus_bounds_GPa": [35.4, 46.9], "universal_anisotropy_index": 1.7, "bulk_over_shear_modulus": 2.3, "young_moduli_along_x_y_z_GPa": [98.4, 52.9, 135], "linear_compressibilities_along_x_y_z_per_TPa": [2.25, 6.16, 2.49], "longitudinal_sound_speed_km_per_s": 6.13, "transverse_sound_speed_km_per_s": 3.21, "mean_sound_speed_km_per_s": 3.59, "debye_temperature_K": 450, "minimum_lattice_thermal_conductivity_W_per_m_K": 1.2}, "measured": ["Measured on CaGeO3 (GdFeO3-type perovskite, Pnma): bulk modulus 194 GPa (isothermal, from high-pressure compression).", "Measured on CaGeO3 (Pnma): bulk modulus 194.6 GPa (ultrasonic interferometry with synchrotron X-rays).", "Measured on CaGeO3 (perovskite, Pnma): density 5.17 g/cm³.", "Measured on CaGeO3 (perovskite, Pnma): longitudinal speed of sound 8.15 km/s.", "Measured on CaGeO3 (perovskite, Pnma): longitudinal speed of sound 8.15 km/s (isotropic aggregate).", "Measured on CaGeO3 (perovskite, Pnma): longitudinal speed of sound 8.15 km/s (isotropic aggregate value).", "Measured on CaGeO3 (perovskite, Pnma): shear modulus 109 GPa (isotropic aggregate value).", "Measured on CaGeO3 (perovskite, Pnma): shear modulus 109 GPa (isotropic aggregate).", "Measured on CaGeO3 (perovskite, Pnma): transverse speed of sound 4.59 km/s (isotropic aggregate value).", "Measured on CaGeO3 (perovskite, Pnma): transverse speed of sound 4.59 km/s (isotropic aggregate).", "Measured on CaGeO3 (perovskite, Pnma): transverse speed of sound 4.59 km/s."], "ground_state": {"method": "r²SCAN", "program": "dft", "energy_above_hull_meV_per_atom": 14, "magnetic_order": "none"}, "notes_on_the_results": {"notes": ["The remaining notes are on the crystal's structure and ground state.", "The crystal lies 14 meV per atom above another structure of this formula, one from the Materials Project in space group I4_1/a."]}, "run_times": {"this_property": ["r²SCAN relaxation in a fixed cell for the elastic constants, 9 runs (20 atoms, 75 k-points): from 5 s (1 step) to 51 s (5 steps) on 16 vCPUs, summing to 2.5 min."]}}